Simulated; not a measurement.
{"formula": "BaAg4Se3", "space_group": "Cmcm", "property": "Bader charges", "method": {"name": "r²SCAN, with Bader's analysis of the density", "program": "our DFT code", "known_error": "In our tests on over 100 crystals, our DFT code's and VASP's mean charges of an element differed by 0.01 e in the median, and by about 0.3 e at most, in perchlorates, where our DFT code's match a calculation with all the electrons."}, "notes": ["A Bader charge is not an oxidation state: in a salt it's usually smaller, and in an alloy it also counts how the atoms share the space.", "Our own script averages the atoms' charges, and gives any maximum of the density on a bond between two like atoms of a non-metal or metalloid to those atoms.", "The remaining notes are on the crystal's structure and ground state.", "r²SCAN puts Cu's and Ag's filled d levels too high, so such a compound's gap is typically 0.6 to 1.1 eV too narrow, and can close."], "values": {"mean_charges_e": {"Ag": 0.25, "Ba": 1.49, "Se": -0.83}, "mean_basin_volumes_Å3": {"Ag": 19.4, "Ba": 28.1, "Se": 29.3}}, "structure": {"cell": {"a": 4.488, "b": 15.261, "c": 11.316}, "sites": [["Ag", "8f", 0, -0.0016, 0.1264], ["Ag", "8f", 0, 0.4035, 0.01], ["Ba", "4c", 0, 0.754, 0.25], ["Se", "4c", 0, 0.4244, 0.25], ["Se", "8f", 0, 0.1638, 0.0625]], "relaxed_in": "r²SCAN", "starting_structure": "a calculated one, made by putting other elements into a structure from the Materials Project or the Crystallography Open Database and relaxing it with the learned potential PET-OMat"}, "ground_state": {"method": "r²SCAN", "program": "our DFT code", "energy_above_hull_meV_per_atom": 13, "magnetic_order": "none"}, "run_times": {"this_property": ["Our DFT code, r²SCAN single point with Bader charges (16 atoms, 120 k-points): 49 s on 4 vCPUs (AMD EPYC)."]}}